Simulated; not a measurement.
{"formula": "CeYS3", "space_group": "Pnma", "property": "magnetic ground state among collinear orders", "method": {"name": "r²SCAN", "program": "dft", "known_error": "On compounds of Ce, Yb and the actinides in our tests, it told rightly whether a magnet has a net moment or is an antiferromagnet in 29 of 41, and gave moments to 30 of 43 that have no magnetic order. Its competing phases and elements may have used any of our builds. Put on one zero, their energies agreed within 0.13 meV per atom in nine of ten, but about one magnetic run in fifty ended in another state."}, "notes": ["The moments are spins alone, and a site's is that within a sphere whose radius is about 0.4 of its atom's shortest bond.", "r²SCAN leaves the 4f electron of trivalent Ce at the Fermi level, which can make an insulator a metal. A partly filled 4f shell has several states in r²SCAN, and a calculation can end in one that is up to 0.1 eV per atom above the lowest.", "Beside the open 4f shell of trivalent Ce, Eu or Yb, the gap in r²SCAN usually opens at the 4f levels, and was 4 to 8 times too narrow in our tests on five oxides.", "The moment on Ce is the spin alone, without the orbital moment, which opposes the spin and is usually larger."], "caution": "Some of these results are doubtful; see the notes after them.", "values": {"magnetic_order": "ferromagnetic", "kind_of_order_is_decided_in_this_method": false, "net_moment_μB_per_formula_unit": 1.0, "magnetisation_T": 0.1, "site_moments_μB": {"Ce": 0.97}, "list_of_orders_from_another_structure_or_filling": [{"order": "spins opposed in half of the Ce–Ce pairs at 3.99 Å, none at 4.01 Å and half at 5.66 Å", "energy_meV_per_magnetic_atom": -8.2}, {"order": "spins opposed in all of the Ce–Ce pairs at 3.99 Å, all at 4.01 Å and none at 5.66 Å", "energy_meV_per_magnetic_atom": -6.5}, {"order": "spins opposed in all of the Ce–Ce pairs at 3.99 Å, none at 4.01 Å and all at 5.66 Å", "energy_meV_per_magnetic_atom": -6.3}, {"order": "spins opposed in all of the Ce–Ce pairs at 3.99 Å, half at 4.01 Å and half at 5.66 Å", "energy_meV_per_magnetic_atom": -5.6}, {"order": "parallel spins", "energy_meV_per_magnetic_atom": 0}]}, "structure": {"cell": {"a": 7.431, "b": 4.015, "c": 15.41}, "sites": [["Ce", "4c", 0.1431, 0.25, 0.2008], ["Y", "4c", 0.2693, 0.25, 0.9563], ["S", "4c", 0.0123, 0.25, 0.3954], ["S", "4c", 0.1501, 0.25, 0.7839], ["S", "4c", 0.3731, 0.25, 0.5619]], "relaxed_in": "r²SCAN", "starting_structure": "a calculated one from the Alexandria database"}, "ground_state": {"method": "r²SCAN", "program": "dft", "energy_above_hull_meV_per_atom": 5}, "notes_on_the_results": {"notes": ["By their coarse meshes of k-points, the list's energies can be several meV off.", "The runs in the list of orders had another structure, spin state or filling of the orbitals than the ground state, so their energies don't measure the coupling of its spins.", "The magnetic order is undecided, since the lowest states are too close to rank with confidence. One of them has a net moment of 0.5 μB per formula unit, and the values are for another. The pairs that S bridges at over 140° are Ce–S–Ce at 5.68 Å (156°).", "This is the lowest state found from 12 collinear starts. The list's distances and energies, per Ce, are from rougher runs with fewer k-points, on the structure to which parallel spins first relaxed. With the two compared states relaxed and with the full k-points, the best other state (spins opposed in none of the pairs at 3.99 Å, half at 4.01 Å and half at 5.66 Å) lies 0.5 meV per Ce higher. The list leaves out further states, from +60 up.", "Parallel spins gain 124 meV per Ce by a distortion that changes the crystal's symmetry, to which an opposed order led, and the comparison allows for that. Much of that gain may come from another filling of the f orbitals, and not from the atoms' moves.", "A distortion to a lower symmetry shifts atoms by up to 0.02 Å, which is averaged out in the structure that is given. Before that averaging, Ce has 8 S at 2.82 to 3.15 Å."]}}